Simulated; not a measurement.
{"formula": "Sr4CaS5", "space_group": "I4/mmm", "property": "infrared spectrum", "method": {"name": "r²SCAN+rVV10, from the harmonic vibrations at Γ and the Born charges, with the response to a field in r²SCAN", "program": "dft", "known_error": "In our tests of r²SCAN on 200 measured infrared and Raman lines of 41 crystals, half of the frequencies were within 1.6% and nine in ten within 7%, soft ones worst, but no intensity was compared with a measurement."}, "notes": ["By symmetry, the optical modes are 4A1g + 4Eg, seen in Raman spectra alone; and 5A2u + 5Eu, seen in infrared spectra alone.", "Only a few kinds of bond are examined in naming a mode's motion, so it may also stretch others.", "The lines are at their harmonic, transverse frequencies. Stability away from Γ wasn't calculated. Intensities are areas, averaged over directions and for a mole of the formula as it's written. A relative one has the largest as 100, and is null where symmetry forbids the line. Brackets give the direction of the field that is absorbed. Only the main shares of the kinetic energy are given.", "The remaining notes are on the crystal's structure and ground state.", "The gap in r²SCAN+rVV10 is typically 20 to 30% too narrow, by our tests."], "values": {"infrared_active_lines": 10, "strongest_line_cm-1": 205, "its_intensity_km_per_mol": 1419, "total_intensity_km_per_mol": 3670, "highest_polar_longitudinal_frequency_cm-1": 322, "lines": [{"frequency_cm-1": 55, "symmetry": "Eg", "relative_intensity": null, "raman_active": true, "kinetic_energy": "Sr 77%, S 23%"}, {"frequency_cm-1": 59, "symmetry": "Eu (⊥ c)", "relative_intensity": 0, "raman_active": false, "kinetic_energy": "Sr 61%, S 28%"}, {"frequency_cm-1": 84, "symmetry": "Eg", "relative_intensity": null, "raman_active": true, "kinetic_energy": "Sr 80%, S 20%"}, {"frequency_cm-1": 100, "symmetry": "Eu (⊥ c)", "relative_intensity": 0, "raman_active": false, "kinetic_energy": "Ca 39%, S 32%, Sr 29%"}, {"frequency_cm-1": 118, "symmetry": "A1g", "relative_intensity": null, "raman_active": true, "kinetic_energy": "Sr 82%, S 18%"}, {"frequency_cm-1": 119, "symmetry": "A2u (∥ c)", "relative_intensity": 0, "raman_active": false, "kinetic_energy": "Sr 77%, S 17%"}, {"frequency_cm-1": 143, "symmetry": "A1g", "relative_intensity": null, "raman_active": true, "kinetic_energy": "Sr 98%"}, {"frequency_cm-1": 158, "symmetry": "Eu (⊥ c)", "relative_intensity": 52, "raman_active": false, "kinetic_energy": "S 57%, Ca 43%", "motion": "stretches Ca–S"}, {"frequency_cm-1": 172, "symmetry": "A2u (∥ c)", "relative_intensity": 6, "raman_active": false, "kinetic_energy": "Ca 40%, Sr 35%, S 25%"}, {"frequency_cm-1": 193, "symmetry": "A2u (∥ c)", "relative_intensity": 72, "raman_active": false, "kinetic_energy": "S 63%, Ca 24%", "motion": "stretches Sr–S"}, {"frequency_cm-1": 205, "symmetry": "Eu (⊥ c)", "relative_intensity": 100, "raman_active": false, "kinetic_energy": "S 75%, Sr 25%", "motion": "stretches Sr–S"}, {"frequency_cm-1": 210, "symmetry": "Eg", "relative_intensity": null, "raman_active": true, "kinetic_energy": "S 77%, Sr 23%", "motion": "stretches Sr–S"}, {"frequency_cm-1": 214, "symmetry": "Eu (⊥ c)", "relative_intensity": 19, "raman_active": false, "kinetic_energy": "S 80%, Sr 20%", "motion": "stretches Sr–S"}, {"frequency_cm-1": 214, "symmetry": "Eg", "relative_intensity": null, "raman_active": true, "kinetic_energy": "S 80%, Sr 20%", "motion": "stretches Sr–S"}, {"frequency_cm-1": 225, "symmetry": "A1g", "relative_intensity": null, "raman_active": true, "kinetic_energy": "S 99%", "motion": "stretches Sr–S"}, {"frequency_cm-1": 241, "symmetry": "A2u (∥ c)", "relative_intensity": 2, "raman_active": false, "kinetic_energy": "S 89%", "motion": "stretches Sr–S"}, {"frequency_cm-1": 261, "symmetry": "A1g", "relative_intensity": null, "raman_active": true, "kinetic_energy": "S 81%, Sr 19%", "motion": "stretches Sr–S"}, {"frequency_cm-1": 297, "symmetry": "A2u (∥ c)", "relative_intensity": 6, "raman_active": false, "kinetic_energy": "S 77%, Ca 16%", "motion": "stretches Sr–S"}]}, "structure": {"cell": {"a": 4.214, "c": 29.733}, "sites": [["Sr", "4e", 0, 0, 0.199], ["Sr", "4e", 0, 0, 0.4017], ["Ca", "2a", 0, 0, 0], ["S", "2b", 0, 0, 0.5], ["S", "4e", 0, 0, 0.0969], ["S", "4e", 0, 0, 0.3004]], "relaxed_in": "r²SCAN+rVV10", "starting_structure": "a calculated one from the Alexandria database"}, "ground_state": {"method": "r²SCAN+rVV10", "program": "dft", "energy_above_hull_meV_per_atom": 15, "magnetic_order": "none"}, "notes_on_the_results": {"notes": ["The Born charges, as means over directions and each element's atoms, are 2.36 for Sr, 2.35 for Ca and −2.35 for S."]}, "run_times": {"this_property": ["r²SCAN+rVV10 finite-difference Γ-point phonons with their ground state (10 atoms, 81 k-points): 34 s on 16 vCPUs (AMD EPYC).", "r²SCAN DFPT permittivity and Born charges with their ground state (10 atoms, 81 k-points, further k-points of its own for the field's response): 19 s on 16 vCPUs (AMD EPYC).", "Together these used 14 vCPU-minutes."]}}